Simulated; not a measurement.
{"formula": "CaCu2O4", "space_group": "Pmna", "property": "surface energy and band edges", "of": {"face": "(0 0 1)", "termination": "half a plane of O, with Cu at 0.90 Å beneath it as cut"}, "method": {"name": "r²SCAN on a slab, with HSE06 for the band edges that are marked so", "program": "dft", "known_error": "In our tests on ten faces, ionisation energies were on average 0.4 eV off in HSE06 and 0.8 in r²SCAN, and up to 1.1 and 1.7 too low (MgO), and seven faces' affinities 0.3 and 0.4 eV off on average, and up to 0.9 and 1.2; the surface energy is untested."}, "notes": ["The band edges are the crystal's own, and leave out the face's states in the gap.", "The cut leaves half of one plane on each side, and a face that ends in a whole plane can have very different values.", "The cut breaks 9.7 Ca–O (2.47 Å) and 9.7 Cu–O (1.82 Å) bonds per nm², for the two new faces together.", "The slab is bare and stoichiometric. A learned potential (PET-OMat) chose its cut and starting positions, from which r²SCAN relaxed it, with its middle held. A reconstruction may have been missed.", "The remaining notes are on the crystal's structure and ground state.", "In our tests on oxides and fluorides of Cu or Ag that is beyond divalent, the gap in r²SCAN was typically 45 to 65% narrower than HSE06's, which may itself be too wide."], "caution": "Some of these results are doubtful; see the notes after them.", "values": {"surface_energy_J_per_m2": 0.86, "ionisation_energy_eV": 7.21, "electron_affinity_eV": 6.05, "ionisation_energy_hse06_eV": 8.07, "electron_affinity_hse06_eV": 5.57, "gap_at_face_eV": 0.97, "filled_surface_states_above_valence_top_eV": 0.2, "tensile_surface_stress_averaged_over_directions_N_per_m": -0.2, "outer_atoms_move_out_from_slab_middle_A": {"O": -0.23}}, "structure": {"cell": {"a": 5.255, "b": 3.939, "c": 8.232}, "sites": [["Ca", "2a", 0, 0, 0], ["Cu", "4h", 0, 0.3242, 0.3596], ["O", "4f", 0.2681, 0.5, 0], ["O", "4g", 0.25, 0.0998, 0.25]], "relaxed_in": "r²SCAN", "starting_structure": "a calculated one from the Alexandria database", "slab": {"atoms": 84, "thickness_A": 24.7, "surface_cell": {"a": 5.25, "b": 7.88, "gamma": 90.0}}}, "ground_state": {"method": "r²SCAN", "program": "dft", "energy_above_hull_meV_per_atom": 47, "magnetic_order": "none"}, "notes_on_the_results": {"notes": ["Relaxing forms new Cu–O bonds of 1.81 Å in place of severed ones.", "It moves Cu atoms by up to 1.6 Å, so the values are of a face that has rearranged, and may no longer end as it was cut.", "The remaining notes are on the crystal's structure and ground state.", "The crystal lies 47 meV per atom above another structure of this formula, one from the Materials Project in space group I4_1/a."]}, "run_times": {"this_property": ["The learned potential PET-OMat, first guess at the structure, which DFT may not use (14 atoms): 11 s on 4 vCPUs (Intel Xeon).", "The learned potential PET-OMat, screening and relaxations of candidate slabs, 3 runs (at most 128 atoms): from 67 s (1 face) to 5.8 min (12 faces) on 16 vCPUs, summing to 8.9 min.", "r²SCAN relaxation in a fixed cell, 7 runs (cell with vacuum): from 14 s (56 atoms, 6 k-points, 5 steps) to 2.1 min (70 atoms, 35 k-points, 5 steps) on 16 vCPUs, summing to 7.3 min.", "r²SCAN single point, 8 runs: from 20 s (14 atoms, 1,309 k-points) to 4.8 min (70 atoms, 77 k-points, cell with vacuum) on 16 vCPUs, summing to 8.9 min.", "r²SCAN single point, 4 runs: from 17 s (28 atoms, 36 k-points) to 73 s (42 atoms, 12 k-points, cell with vacuum) on 4 vCPUs (Intel Xeon), summing to 3.0 min.", "r²SCAN single point with band energies, 3 runs (cell with vacuum): from 68 s (84 atoms, 12 k-points, bands at 22 k-points) to 7.7 min (70 atoms, 77 k-points, bands at 22 k-points) on 16 vCPUs, summing to 11 min.", "r²SCAN single point with band energies, 2 runs (14 atoms, bands at 1 k-point): 12 s (64 k-points) and 13 s (108 k-points) on 4 vCPUs (Intel Xeon).", "HSE06 single point with band energies (14 atoms, 108 k-points, bands at 5 k-points): 32 s on 16 vCPUs (Intel Xeon).", "HSE06 single point, 3 runs (cell with vacuum): from 54 s (56 atoms, 6 k-points) to 3.6 min (42 atoms, 12 k-points) on 16 vCPUs, summing to 6.7 min.", "Together these used 12 vCPU-hours.", "These runs were for 3 cuts of its faces together."]}}